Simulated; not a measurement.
{"formula": "Sc4Ta2Al3C3", "space_group": "C2/c", "property": "plasma frequency and Fermi velocity", "method": {"name": "r²SCAN", "program": "The DFT code and BoltzTraP2 26.3.1", "known_error": "In our tests on 28 metals, its plasma frequencies missed the measured ones by 13% in the median and were mostly too high, most of all in the magnets Fe and FeSn, at 1.7 and 2.6 times the measured."}, "notes": ["BoltzTraP2 interpolated the bands from 1116 irreducible k-points. The sums over the Fermi surface are at 300 K, without spin–orbit coupling. The plasma frequency is Drude's, unscreened. All electrons are taken to have one mean free path λ, which isn't calculated. Correlations that make electrons heavier are left out."], "structure": {"cell": {"a": 9.733, "b": 5.634, "c": 14.598, "beta": 103.31}, "sites": [["Sc", "8f", 0.1142, 0.0738, 0.0908], ["Sc", "8f", 0.214, 0.0892, 0.4092], ["Ta", "8f", 0.0616, 0.412, 0.9229], ["Al", "4e", 0, 0.8663, 0.25], ["Al", "8f", 0.1412, 0.4428, 0.2485], ["C", "4c", 0.25, 0.25, 0], ["C", "8f", 0.0783, 0.2654, 0.5]], "relaxed_in": "r²SCAN", "starting_structure": "a calculated one from the Open Quantum Materials Database"}, "values": {"plasma_frequency_eV": 2.94, "rms_fermi_velocity_1e5_m_per_s": 3.37, "resistivity_times_mean_free_path_1e-16_ohm_m2": 20.2, "lowest_plasma_frequency_eV": 1.51, "highest_plasma_frequency_eV": 3.54, "resistivity_times_mean_free_path_along_best_axis_1e-16_ohm_m2": 14.2, "resistivity_times_mean_free_path_along_worst_axis_1e-16_ohm_m2": 67.8}, "ground_state": {"method": "r²SCAN", "program": "dft", "energy_above_hull_meV_per_atom": 60, "magnetic_order": "none"}, "notes_on_the_results": {"notes": ["The plasma frequency is 3.54 eV at 2° from a, 3.32 along b and 1.51 at 2° from the normal to the ab plane, with a root mean square of 2.94. On their own k-mesh, these sums have 0.47 states per eV and atom at the Fermi level.", "The resistivity times λ is 14.2 × 10⁻¹⁶ Ω m² at 2° from a, 15.9 along b and 67.8 at 2° from the normal to the ab plane, with a harmonic mean of 20.2."]}, "run_times": {"this_property": ["r²SCAN single point with band energies, 8 runs (24 atoms, 120 k-points): from 15 s (bands at 61 k-points) to 2.2 min (bands at 558 k-points) on 16 vCPUs, summing to 6.7 min.", "BoltzTraP2, band interpolation and Boltzmann transport, 4 runs (24 atoms, 8 bands): from 2 s (61 irreducible k-points) to 6 s (1,116 irreducible k-points) on 4 vCPUs (Intel Xeon), summing to 13 s.", "Together these used 1.8 vCPU-hours."]}}